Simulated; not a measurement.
{"formula": "Ca5Ga2Al", "space_group": "I4/mcm", "property": "magnetic moments under pressure", "method": {"name": "r²SCAN, from cells of slightly less and more volume with the shape and atoms relaxed, at 0 K", "program": "dft", "known_error": "In our tests of r²SCAN on three strongly magnetic metals, the net moment's fall with pressure was within 12% of the measured one in two of them, but three times too small in YFe₂, and in 29 crystals whose d ln m/d ln V was 1 or more, another meta-GGA found no magnetic order in half, and typically differed by a factor of two in the rest."}, "caution": "The crystal's structure or ground state is in some doubt; see the notes after the results.", "values": {"log_moment_slope_with_log_volume": null, "hydrostatic_bulk_modulus_GPa": 32.4}, "structure": {"cell": {"a": 8.008, "c": 14.913}, "sites": [["Ca", "4c", 0, 0, 0], ["Ca", "16l", 0.1789, 0.6789, 0.1416], ["Ga", "8h", 0.3916, 0.8916, 0], ["Al", "4a", 0, 0, 0.25]], "relaxed_in": "r²SCAN", "starting_structure": "a calculated one from the Alexandria database"}, "ground_state": {"method": "r²SCAN", "program": "dft", "energy_above_hull_meV_per_atom": 14, "magnetic_order": "ferromagnetic", "kind_of_order_is_decided_in_this_method": false}, "notes_on_the_results": {"notes": ["With 2% less and more volume (steps of 0.02 in ln V), and the shape and atoms relaxed, in the same magnetic order, the pressure changes by +0.67 and −0.62 GPa, which is a bulk modulus of 32.4 GPa. Each 1% of volume changes a by 0.30% and c by 0.39%.", "The moments are too weak for a slope, at 0.048 μB per atom. From the squeezed cell to the stretched one, the integral of the spin density's size is 0.048, 0.048 and 0.048 μB per atom.", "The remaining notes are on the crystal's structure and ground state.", "The magnetic order is undecided, since the lowest states are too close to rank with confidence. DFT often gives a metal weak moments that the real one lacks, so this one's may not be real."]}, "run_times": {"this_property": ["r²SCAN relaxation in a fixed cell, 5 runs (16 atoms, 200 k-points, spin-polarised): from 40 s (2 steps) to 72 s (4 steps) on 16 vCPUs (AMD EPYC), summing to 4.3 min."]}}